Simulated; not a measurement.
{"formula": "Cs2K2IrO4", "space_group": "C2/m", "property": "band gap", "method": {"name": "HSE06, without phonons or spin–orbit coupling", "program": "dft", "known_error": "In our one test on a magnet of a 4d or 5d metal HSE06's gap was about 2 eV wider than the measured one, and in 44 magnetic insulators of 3d metals it missed by 0.7 eV on average."}, "notes": ["Whether the gap is direct is judged in the zone of the magnetic cell, which is twice as large as the crystal's primitive cell and folds its bands.", "Spin–orbit coupling, which is left out, may change this gap.", "The remaining notes are on the crystal's structure and ground state.", "The magnetic orders were compared without spin–orbit coupling, which is strong on Ir, and can change which is lowest.", "r²SCAN can choose the wrong magnetic order, or give one to a crystal that really has none."], "structure": {"cell": {"a": 10.322, "b": 6.541, "c": 6.186, "beta": 110.52}, "sites": [["Cs", "4i", 0.3869, 0, 0.1772], ["K", "4i", 0.2011, 0, 0.5862], ["Ir", "2a", 0, 0, 0], ["O", "8j", 0.1136, 0.2064, 0.1968]], "relaxed_in": "r²SCAN", "starting_structure": "a calculated one, made by putting other elements into a structure from the Materials Project or the Crystallography Open Database and relaxing it with the learned potential PET-OMat"}, "values": {"band_gap_eV": 2.36, "gap_type": "indirect", "least_direct_gap_eV": 2.4, "band_gap_with_spin_orbit_eV": null}, "ground_state": {"method": "r²SCAN", "program": "dft", "energy_above_hull_meV_per_atom": 5, "band_gap_eV": 1.05, "band_gap_with_spin_orbit_eV": 0.93, "magnetic_order": "antiferromagnetic"}, "notes_on_the_results": {"notes": ["HSE06 with spin–orbit coupling isn't set up here for magnets. The change that the coupling makes in r²SCAN would leave a gap of 2.24 eV, but what it does to this partly filled shell there needn't hold in HSE06."]}, "run_times": {"this_property": ["HSE06 single point with band energies (18 atoms, 24 k-points, bands at 4 k-points, spin-polarised): 41 s on 16 vCPUs (AMD EPYC)."]}}